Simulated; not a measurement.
{"formula": "CsAcGeO4", "space_group": "P2_1/m", "property": "band gap", "method": {"name": "HSE06, without phonons or spin–orbit coupling, but for the values that name the coupling", "program": "dft", "known_error": "In our tests on crystals other than halides to which it gave 4 to 6 eV, HSE06 missed 14 measured band gaps by 0.4 eV on average, nearly always too narrow, and 28 edges of absorption by as much, either way."}, "notes": ["The change that spin–orbit coupling makes to the gap is from HSE06 made self-consistent with it.", "Coordinates of k are in the reciprocal axes of the conventional cell."], "values": {"band_gap_eV": 5.27, "gap_type": "direct", "valence_top_at": "Γ", "conduction_bottom_at": "Γ", "least_direct_gap_eV": 5.27, "band_gap_with_spin_orbit_eV": 5.26, "least_direct_gap_with_spin_orbit_eV": 5.26}, "structure": {"cell": {"a": 6.216, "b": 5.932, "c": 8.124, "beta": 105.91}, "sites": [["Cs", "2e", 0.2093, 0.25, 0.4316], ["Ac", "2e", 0.2673, 0.25, 0.9457], ["Ge", "2e", 0.7341, 0.25, 0.8348], ["O", "2e", 0.9095, 0.25, 0.6996], ["O", "2e", 0.9126, 0.25, 0.047], ["O", "4f", 0.4496, 0.5185, 0.1816]], "relaxed_in": "r²SCAN", "starting_structure": "a calculated one from the Alexandria database"}, "ground_state": {"method": "r²SCAN", "program": "dft", "energy_above_hull_meV_per_atom": 34, "band_gap_eV": 4.35, "band_gap_with_spin_orbit_eV": 4.35, "magnetic_order": "none"}, "notes_on_the_results": {"notes": ["The valence bands are as high at the zone-boundary point k = (0, 0, 0.5), to within 0.01 eV."]}, "run_times": {"this_property": ["HSE06 single point with band energies (14 atoms, 24 k-points, bands at 5 k-points): 11 s on 16 vCPUs (AMD EPYC).", "HSE06 single point (14 atoms, 18 k-points): 13 s on 16 vCPUs (Intel Xeon).", "HSE06+SOC single point (14 atoms, 18 k-points): 5.2 min on 32 vCPUs (Intel Xeon).", "Together these used 2.9 vCPU-hours."]}}